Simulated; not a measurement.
{"formula": "C14H20O3", "space_group": "P-1", "property": "spin–orbit splittings at the band edges", "method": {"name": "r²SCAN with spin–orbit coupling", "program": "dft", "known_error": "In our tests on 11 semiconductors with no atom heavier than tellurium, r²SCAN's split-off energies were typically 5% under the measured ones (in Carrier and Wei, arXiv:cond-mat/0403409), while its gaps are usually too narrow, and its spin splittings have had only one test against measurement (Sakano et al., arXiv:1205.3005)."}, "notes": ["The bands, and so the gap, were made self-consistent with spin–orbit coupling, with no atom moved.", "The crystal has an inversion, which with time reversal keeps every level twofold, so no band's spins are split.", "Coordinates of k are in the reciprocal axes of the conventional cell.", "The remaining notes are on the crystal's structure and ground state.", "In a crystal of molecules, the gap in r²SCAN+rVV10 was typically 35 to 45% narrower than by G₀W₀ in our tests."], "values": {"r²SCAN_gap_without_the_coupling_eV": 4.66, "r²SCAN_gap_with_the_coupling_eV": 4.66, "valence_top_at": "Γ", "conduction_bottom_at": "zone-boundary point k = (0.5, 0.5, 0.5)", "valence_spin_splitting_meV": 0, "valence_spin_splitting_coefficient_α_eV_Å": 0, "conduction_spin_splitting_meV": 0, "conduction_spin_splitting_coefficient_α_eV_Å": 0}, "structure": {"cell": {"a": 5.422, "b": 10.399, "c": 10.442, "alpha": 88.69, "beta": 89.84, "gamma": 77.63}, "sites": [["C", "2i", 0.0098, 0.0972, 0.1663], ["C", "2i", 0.0319, 0.4158, 0.1662], ["C", "2i", 0.1418, 0.6185, 0.3642], ["C", "2i", 0.1474, 0.9228, 0.3414], ["C", "2i", 0.1728, 0.9935, 0.2148], ["C", "2i", 0.1884, 0.5937, 0.2211], ["C", "2i", 0.2334, 0.7145, 0.1474], ["C", "2i", 0.3118, 0.385, 0.1379], ["C", "2i", 0.3507, 0.6784, 0.4163], ["C", "2i", 0.3474, 0.7235, 0.5539], ["C", "2i", 0.3756, 0.8038, 0.3443], ["C", "2i", 0.4047, 0.9197, 0.1465], ["C", "2i", 0.4362, 0.7804, 0.2033], ["C", "2i", 0.4602, 0.1866, 0.4528], ["H", "2i", 0.011, 0.6232, 0.7398], ["H", "2i", 0.0349, 0.1062, 0.6525], ["H", "2i", 0.043, 0.3151, 0.6251], ["H", "2i", 0.0829, 0.6158, 0.907], ["H", "2i", 0.0392, 0.1373, 0.0721], ["H", "2i", 0.052, 0.7855, 0.1431], ["H", "2i", 0.1574, 0.8553, 0.7817], ["H", "2i", 0.1359, 0.5248, 0.4129], ["H", "2i", 0.1579, 0.9857, 0.4228], ["H", "2i", 0.1591, 0.7802, 0.5777], ["H", "2i", 0.2833, 0.6856, 0.0493], ["H", "2i", 0.2763, 0.235, 0.4129], ["H", "2i", 0.3444, 0.3944, 0.0348], ["H", "2i", 0.3821, 0.9255, 0.0425], ["H", "2i", 0.4119, 0.2885, 0.1742], ["H", "2i", 0.4008, 0.6433, 0.6243], ["H", "2i", 0.3764, 0.2819, 0.8094], ["H", "2i", 0.43, 0.0402, 0.8293], ["H", "2i", 0.4742, 0.9064, 0.5964], ["H", "2i", 0.531, 0.6087, 0.4002], ["O", "2i", 0.0219, 0.4441, 0.8362], ["O", "2i", 0.3995, 0.4848, 0.2056], ["O", "2i", 0.4211, 0.1594, 0.5873]], "relaxed_in": "r²SCAN+rVV10", "starting_structure": "a measured one from the Crystallography Open Database"}, "ground_state": {"method": "r²SCAN+rVV10", "program": "dft", "energy_above_hull_meV_per_atom": 173, "magnetic_order": "none"}, "notes_on_the_results": {"notes": ["Without the coupling, neither edge is a threefold level that lies clear of the other bands, so no split-off energy is given.", "The remaining notes are on the crystal's structure and ground state.", "Its volume ends 8% smaller than in the measured structure from which it began. The calculation leaves out thermal and zero-point expansion."]}, "run_times": {"this_property": ["r²SCAN single point, 2 runs (74 atoms): 8 s (20 k-points) and 34 s (72 k-points) on 16 vCPUs (Intel Xeon).", "r²SCAN single point with band energies, 2 runs (74 atoms, 20 k-points): 31 s (bands at 51 k-points) and 32 s (bands at 75 k-points) on 16 vCPUs (Intel Xeon).", "r²SCAN+SOC single point with band energies (74 atoms, 20 k-points, with a search for the band edges over many further k-points): 48 s on 16 vCPUs (Intel Xeon).", "Together these used 41 vCPU-minutes."]}}